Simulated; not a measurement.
{"formula": "Ba4Mn3O10", "space_group": "Cmce", "property": "band gap", "method": {"name": "HSE06, without phonons or spin–orbit coupling", "program": "dft", "known_error": "In our tests on 44 magnetic insulators of 3d metals, HSE06 missed the measured gap, mostly an edge of absorption, by 0.7 eV on average, and was usually too wide."}, "notes": ["HSE06's band edges were sought on its k-mesh, at points where the ground state's bands lie at or near their edges, and where its own levels pointed to a narrower gap. So a place that symmetry doesn't fix is usually taken from those bands, and is only rough.", "Excitations within a partly filled d shell can absorb light far below this gap.", "Coordinates of k are in the reciprocal axes of the conventional cell.", "The remaining notes are on the crystal's structure and ground state.", "r²SCAN+U can choose the wrong magnetic order, or give one to a crystal that really has none."], "caution": "The crystal's structure or ground state is in some doubt; see the notes after the results.", "values": {"band_gap_eV": 3.65, "gap_type": "indirect, but nearly direct", "valence_top_at": "near k = (0.33, 0, 0)", "conduction_bottom_at": "zone-boundary point k = (0, 0, 0.5)", "least_direct_gap_eV": 3.68, "least_direct_gap_at": "near k = (0.17, 0, 0.5)", "sizes_of_the_largest_moments_within_atomic_spheres_μB": {"Mn": 2.58}}, "measured": ["Measured: ordered moment 2.23 μB (orthorhombic, zigzag chains of face-sharing trimers, powder, for Mn, neutron diffraction)."], "structure": {"cell": {"a": 5.692, "b": 13.131, "c": 12.782}, "sites": [["Ba", "8f", 0, 0.0385, 0.3587], ["Ba", "8f", 0, 0.2442, 0.111], ["Mn", "4a", 0, 0, 0], ["Mn", "8f", 0, 0.1239, 0.8472], ["O", "8e", 0.25, 0.383, 0.25], ["O", "8f", 0, 0.0331, 0.1447], ["O", "8f", 0, 0.2384, 0.3535], ["O", "16g", 0.2193, 0.1027, 0.9619]], "relaxed_in": "r²SCAN+U (U = 1.7 eV on Mn)", "starting_structure": "a calculated one from the Materials Project"}, "ground_state": {"method": "r²SCAN+U", "program": "dft", "energy_above_hull_meV_per_atom": 0, "band_gap_eV": 2.45, "magnetic_order": "antiferromagnetic"}, "notes_on_the_results": {"notes": ["The remaining notes are on the crystal's structure and ground state.", "In rougher runs, whose k-points may differ, another magnetic order has nearly the lowest one's energy, and a gap in r²SCAN+U that is about 0.3 eV narrower."]}, "run_times": {"this_property": ["HSE06 single point with band energies (34 atoms, 24 k-points, bands at 1 k-point, spin-polarised): 72 s on 32 vCPUs (AMD EPYC)."]}}